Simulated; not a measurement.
{"formula": "TiTaFe2Ir2Al2", "space_group": "P-4m2", "property": "plasma frequency and Fermi velocity", "method": {"name": "r²SCAN", "program": "The DFT code and BoltzTraP2 26.3.1", "known_error": "In our tests on 28 metals, its plasma frequencies missed the measured ones by 13% in the median and were mostly too high, most of all in the magnets Fe and FeSn, at 1.7 and 2.6 times the measured."}, "notes": ["BoltzTraP2 interpolated the bands from 408 irreducible k-points. The sums over the Fermi surface are at 300 K, without spin–orbit coupling. The plasma frequency is Drude's, unscreened. All electrons are taken to have one mean free path λ, which isn't calculated. Correlations that make electrons heavier are left out.", "These are the figures of the magnetic order that is given, and can change much with that order.", "The remaining notes are on the crystal's structure and ground state.", "r²SCAN puts the magnetic metals Cr, Fe and Co too low in energy beside many of their compounds, so one that has been made can seem unstable, most of all where that element is among its competing phases.", "r²SCAN can give a metal moments that are too large, or that the real one lacks, and can choose the wrong order."], "structure": {"cell": {"a": 4.306, "c": 5.944}, "sites": [["Ti", "1a", 0, 0, 0], ["Ta", "1c", 0.5, 0.5, 0.5], ["Fe", "2g", 0, 0.5, 0.2483], ["Ir", "2g", 0, 0.5, 0.7518], ["Al", "1b", 0.5, 0.5, 0], ["Al", "1d", 0, 0, 0.5]], "relaxed_in": "r²SCAN", "starting_structure": "a calculated one from the Open Quantum Materials Database"}, "values": {"plasma_frequency_eV": 2.99, "rms_fermi_velocity_1e5_m_per_s": 4.39, "resistivity_times_mean_free_path_1e-16_ohm_m2": 24.6, "lowest_plasma_frequency_eV": 0.65, "highest_plasma_frequency_eV": 3.63, "resistivity_times_mean_free_path_along_best_axis_1e-16_ohm_m2": 16.7, "resistivity_times_mean_free_path_along_worst_axis_1e-16_ohm_m2": 413}, "ground_state": {"method": "r²SCAN", "program": "dft", "energy_above_hull_meV_per_atom": 5, "magnetic_order": "antiferromagnetic"}, "notes_on_the_results": {"notes": ["The plasma frequency is 3.63 eV in the ab plane and 0.65 along c, with a root mean square of 2.99. On their own k-mesh, these sums have 0.24 states per eV and atom at the Fermi level.", "The resistivity times λ is 16.7 × 10⁻¹⁶ Ω m² in the ab plane and 413 along c, with a harmonic mean of 24.6."]}, "run_times": {"this_property": ["r²SCAN single point with band energies, 5 runs (16 atoms, 432 k-points, spin-polarised): from 60 s (bands at 65 k-points) to 2.0 min (bands at 408 k-points) on 16 vCPUs (AMD EPYC), summing to 7.8 min.", "BoltzTraP2, band interpolation and Boltzmann transport, 3 runs (16 atoms, 16 bands): from 5 s (65 irreducible k-points) to 7 s (408 irreducible k-points) on 4 vCPUs (AMD EPYC), summing to 18 s.", "Together these used 2.1 vCPU-hours."]}}